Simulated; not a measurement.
{"formula": "TaCuGe", "space_group": "Pnma", "property": "plasma frequency and Fermi velocity", "method": {"name": "r²SCAN", "program": "The DFT code and BoltzTraP2 26.3.1", "known_error": "In our tests on 28 metals, its plasma frequencies missed the measured ones by 13% in the median and were mostly too high, most of all in the magnets Fe and FeSn, at 1.7 and 2.6 times the measured."}, "caution": "Some of these results are doubtful; see the notes after them.", "values": {"plasma_frequency_eV": null, "rms_fermi_velocity_1e5_m_per_s": null, "resistivity_times_mean_free_path_1e-16_ohm_m2": null}, "structure": {"cell": {"a": 6.353, "b": 3.717, "c": 7.402}, "sites": [["Ta", "4c", 0.0159, 0.25, 0.1632], ["Cu", "4c", 0.1598, 0.25, 0.5741], ["Ge", "4c", 0.2846, 0.25, 0.878]], "relaxed_in": "r²SCAN", "starting_structure": "a calculated one from the Alexandria database"}, "ground_state": {"method": "r²SCAN", "program": "dft", "energy_above_hull_meV_per_atom": 35, "magnetic_order": "none"}, "notes_on_the_results": {"notes": ["The sums over the Fermi surface are at 300 K, without spin–orbit coupling. The plasma frequency is Drude's, unscreened. All electrons are taken to have one mean free path λ, which isn't calculated. Correlations that make electrons heavier are left out. The figures below failed a check, so they are only a guide, and aren't given as values.", "The plasma frequency is 2.07 eV along a, 1.80 along b and 1.75 along c, with a root mean square of 1.88. The root-mean-square velocity is 5.35 × 10⁵ m/s. On their own k-mesh, these sums have 0.069 states per eV and atom at the Fermi level.", "The resistivity times λ is 67.7 × 10⁻¹⁶ Ω m² along a, 78.8 along b and 92.4 along c, with a harmonic mean of 78.4.", "These figures aren't quite converged: between the two densest k-meshes that were used, the lowest, the middle and the highest plasma frequency differ by 0.06, 0.04 and 0.08 eV, and their root mean square by 3%.", "These figures fail our check of the slopes at some points, where the interpolated ones are about 6% too shallow."]}, "run_times": {"this_property": ["r²SCAN single point with band energies, 22 runs (12 atoms, 270 k-points): from 9 s to 60 s (both of those: bands at 320 k-points) on 16 vCPUs, summing to 10 min.", "BoltzTraP2, band interpolation and Boltzmann transport, 4 runs (12 atoms, 5 bands): from 3 s (84 irreducible k-points) to 12 s (1,344 irreducible k-points) on 4 vCPUs (AMD EPYC), summing to 24 s.", "BoltzTraP2, band interpolation and Boltzmann transport, 2 runs (12 atoms, 5 bands): 43 s (3,553 irreducible k-points) and 5.0 min (9,555 irreducible k-points) on 32 vCPUs (AMD EPYC).", "Together these used 5.8 vCPU-hours."]}}